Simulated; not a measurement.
{"film": "Ir", "face": "Ir(111)", "precursor": "Ir(Me-amd)(CO)2", "co_reactants": ["O2", "CH3OH"], "abbreviations": {"HMe-amd": "N,N'-dimethylacetamidine, C4H10N2", "Me-amd": "N,N'-dimethylacetamidinate, C4H9N2"}, "about": "A calculated cycle of thermal atomic layer deposition (ALD), in growth on one face of the film itself, so it says nothing of nucleation on another material. Its values are calculated, and use a measurement only where they say so. The precursor and the process may never have been tried, and volatility wasn't calculated. * marks an adsorbed species, (g) a gas and (s) a solid. Formulas show which atoms are joined, and no multiple bonds.", "caveat": "In rev-vdW-DF2's tests of this slab with Cl, CO and an adatom, a finer k-mesh than the energies' moved an energy of adsorption by up to 0.02 eV (1.0%), a wider cell (where the site was the same) by 0.05 eV (2.3%), and more held layers by 0.06 eV (2.9%), where the percentages are of those energies' mean size.", "series": ["Thermal ALD on Ir(111) with O2 and then CH3OH, in which the metal's precursor changes", "Thermal ALD on Ir(111) from Ir(Me-amd)(CO)2, in which the co-reactant changes", "Thermal ALD from Ir(Me-amd)(CO)2 and O2 and then CH3OH, in which the film or its face changes"], "conditions": "Ir(Me-amd)(CO)2 at 10 Pa for 2 s, then O2 at 100 Pa for 10 s, then CH3OH at 100 Pa for 10 s, each followed by 5 s in vacuum.", "method": {"slab": "The slab was cut from the crystal at rev-vdW-DF2's lattice (a = 3.859 Å), and is 11.1 Å thick, with its lowest 67% of atoms held.", "dft": "Plane-wave PAW DFT in our DFT code. Each adsorbed fragment and each step was calculated alone on a slab about 11 to 14 Å wide. Learned potentials proposed poses and paths, and rev-vdW-DF2 gave the structures and the adsorbates' harmonic vibrations. r²SCAN+rVV10, optB88-vdW and RPBE are single points on those. optB88-vdW is close kin to rev-vdW-DF2, so their agreement shows little. RPBE has no dispersion, and can leave a molecule unbound on those structures, which acts as a false barrier to its landing, so its kinetics means little for bulky precursors.", "network": "The steps were listed by rule: the loss of each ligand, the scissions of small fragments, chosen transfers of H and of ligands, and the ways to volatile products. A step outside that list may be faster. A metal complex or silane that any of our cycles doses is taken only in the pose in which it lands, even where a step makes it on the face. Some have a form that is lower by 0.2 to about 2 eV, so such a step can be far too slow. A larger ligand breaks down only by the one or two routes that a rough search with the learned potential PET-MAD found easiest, and takes H in one order. That choice matters: for one Ru precursor, adding other cycles' carbon fragments cut the growth 7 to 600 times, and the precursor's own deposition thousands of times.", "rates": "Harmonic transition-state theory, on the adsorbates' own modes less a saddle's lowest, with those under 50 cm⁻¹ raised to that, and ideal gases with their full entropy. There's no tunnelling, and equivalent paths count once. Diffusion and a molecule's landing in its adsorbed state are assumed to have no barrier. An atom joins or leaves a solid, with no barrier, as a bare adatom. On a flat face a lone one usually lies well above the solid, so the last ligand may leave more easily at a real step or island. A metal atom can also do so with one of the face's O, as at a kink, and in a further run with one halogen. Either can give etching, which may or may not be real. Where DFT's layers of a compound film's own elements, or of Al or Zn, gather into islands, atoms also pass straight between those and the solids, which can speed etching as well as growth, though a step's values are a lone adatom's. Other atoms first have to leave theirs.", "simulation": "Our own mean-field rate equations, with 15 sites a nm² and nothing fitted to measurements, ran from the clean face for up to 100 cycles. Residues can go on building up for thousands, so even a growth that isn't marked as still changing may later fall, or stop. By-products never return, one with a metal, Si or B but no C or H leaves no faster than its vapour pressure in that functional allows (where it isn't also a reactant, and the calculated solids and 100 Pa of O2 can make it up; RPBE's is often many powers of ten above the others', and can give false etching), and the face keeps its structure. In a cycle, residues stay on top and block the face, and a solid that their chemical potentials favour is only noted. The precursor was also run by itself, on the steps that all its cycles on this face share, and once more with its metal's carbides, nitrides, oxides and phosphides free to grow and one atomic layer of the film within reach. Any carbon of its own can also become graphite, with no barrier, in a third such run, and in no other. In those three its own O, and its N except on a nitride, are crowded as its other fragments are. No other solid has a surface of its own, so the model can miss the growth of an oxide that ends a real window. The cycles ended sooner only where they repeated exactly, or were very slow to integrate. Any others are marked as still changing if their deposit varied by over 5% plus 0.005 atoms a nm² in the last 30, unless they swing. A swing's mean can depend on the time steps. Bare foreign adatoms that are under 1e-20 a site name no solid, unless the face also holds islands of them, or bare carbon chains.", "crowding": "A fragment's binding weakens as in DFT's layers of it, or of one with the same two or more atoms other than H, and steeply beyond the densest, which a small cell can make too sharp for a large ligand. Any other, and NH3, is raised by the layer's spreading pressure times its van der Waals footprint, and if it's volatile by at most its binding. Any attraction in DFT's layers is left out, unless single atoms gather into islands. A gas with a calculated vapour pressure counts as volatile above 1e-4 Pa, a sharp switch that can itself start or stop the growth. Only this cycle's own layers lend their curves, so another cycle on this face may crowd the same fragment differently. A molecule that may lie on top of the layer takes almost no room, so one that evaporates slowly can pile up past a layer. A metal complex's saddle is raised as its reactants are, and any other by the mean of its two sides. There are no hydrogen bonds between unlike species, so NH3 and H2O are hindered too much. In 5678 of our rev-vdW-DF2 calculations of a fragment or a saddle in a layer of another, made after this rule was chosen, the mean rise was 0.52 eV, and 0.80 eV by this rule, whose mean error was 0.50 eV (77% of the rises' mean size). 40% of those layers were of O, CO, Cl or F, and 75% on pure metals. A full layer can jam, since a step's products need their whole size in it, which can give a false lack of growth. Growth can be very sensitive to those sizes: making one residue 7% smaller cut one cycle's a hundredfold, and giving fragments that differ only in H their own sizes, in place of one, moved some onsets by over 200 K, in several functionals alike. The model also assumes that H crowds only H, that bare metal atoms crowd only each other, that a co-reactant's own O, N, halogen, Si, B, Al or Zn species crowd only each other (but for O beside a halide or oxide precursor), and that all the rest crowd each other. In DFT's layers those groups do crowd each other. The assumption stands in for a real layer's defects and for reactions on top of it, so the groups' amounts can add up to more than a real face holds. One further run has a single group. Where a layer was calculated in two cells, and its lone fragment binds more strongly in the wider one than in the narrower, that gain is left out, as is any smaller repulsion."}, "checks_against_measurements": ["This model missed our pass mark against published processes (70% of each outcome right, and temperatures within 50 K, better than guessing their median and 75% in order). So did an earlier version, whose cases guided its changes. It ran at its own doses, on flat faces, and is fitted to no case, but wasn't built blind to any. Growth counted, self-limited or not, at any temperature that the paper tried, unless one foreign solid stayed favoured. The figures are rev-vdW-DF2's. Its new cases are too few for a pass. Of 6 processes that grew the metal, it grew it in 3, but all of those are just old cases with one more dose. In 6 that grew an oxide or a nitride, it grew no metal, but nothing else either. For 7 precursors, its temperatures of decomposition were a mean 219 K from the published ones (42% of the absolute temperature; +162 K with its sign), or 120 K (23%; +40 K) if their carbon can become graphite, against 85 K for guessing their median. Many of the published ones are only upper bounds, and one is disputed. On the old cases, which are no test of the changes, it grew the metal in 19 of the 24 that did (RPBE in 4, and rev-vdW-DF2 in 2 if every adsorbate crowds every other), and wrongly in 3 of the 11 that didn't. It was off by 78 K (16%; +58 K) in 18 lowest reported temperatures of growth, against 47 K for guessing, and by 267 K (50%; +255 K) in 8 of decomposition, or 126 K (24%; +37 K) with graphite, against 86 K. Temperatures outside 50 to 650 °C count as those ends, and without graphite 9 of the 15 precursors didn't decompose below 650 °C. Most of the processes that grew the metal burn the ligands of Ru, Rh or Ir, and none confirms the model's growth from a chloride, or of a silicide or an aluminide.", "Against the tabulated enthalpies of 26 whole reactions of 12 precursors (halides, carbonyls and RuO₄), for each molecule of precursor, the mean absolute error was 1.57 eV (47% of the mean size) in rev-vdW-DF2, 1.59 (47%) in r²SCAN+rVV10, 1.94 (57%) in optB88-vdW and 1.76 (52%) in RPBE. Every one was too far uphill in every method, so the methods' spread doesn't show this error. VASP repeated three of them in all but RPBE, and was a further 0.05 to 0.36 eV uphill (2% to 13% of the error). In rev-vdW-DF2, 93 differences between them of over 0.3 eV (5.1 on average) were 15% off, and 95% had the right sign. So rev-vdW-DF2 missed our pass mark (0.5 eV and 15%). For 3 that burn two precursors' ligands, the mean absolute error was 5.53 eV (8.9% of the mean size) in rev-vdW-DF2, 4.46 (7.1%) in r²SCAN+rVV10, 5.67 (9.1%) in optB88-vdW and 4.88 (7.8%) in RPBE. So rev-vdW-DF2 missed our pass mark (the same).", "Against 15 barriers of small molecules on Ru, Rh, Ir and NiAl, derived from measurements (three are those of functionals that match molecular beams, one of them RPBE), the mean absolute error was 0.41 eV (46% of the mean size) in rev-vdW-DF2, 0.50 (55%) in r²SCAN+rVV10, 0.35 (39%) in optB88-vdW and 0.16 (18%) in RPBE. On average rev-vdW-DF2 put the 7 from the gas 0.56 eV (77%) too low, the 5 splittings on the surface 0.29 eV (31%) too low and the 3 recombinations 0.28 eV (22%) too high. In rev-vdW-DF2, 29 differences between them of over 0.2 eV (0.87 on average) were 58% off, and 86% had the right sign. So rev-vdW-DF2 missed our pass mark (0.2 eV and 25%, with differences under 50% off and 85% right in sign). RPBE met it. Trends between faces are barely tested. No measured case had a halogen, a precursor or a large ligand, or was on Mo or a silicide.", "Against 9 binding energies of H, O and small molecules on Ru, Rh and Ir, derived from measurements, the mean absolute error was 0.33 eV (29% of the mean size) in rev-vdW-DF2, 0.49 (43%) in r²SCAN+rVV10, 0.33 (29%) in optB88-vdW and 0.29 (25%) in RPBE. In rev-vdW-DF2, all of them were too strong. RPBE's error is mostly that of NH₃ and two alkanes, which it binds too weakly or not at all. In rev-vdW-DF2, 7 differences between them of over 0.2 eV (0.61 on average) were 25% off, and 100% had the right sign. So rev-vdW-DF2 missed our pass mark (0.2 eV and 25%, with differences under 50% off and 85% right in sign). Trends between faces are barely tested. No measured case had a halogen, a precursor or a large ligand, or was on Mo or a compound."], "this_network": {"fragments": 101, "steps": {"with a saddle": 187, "with no saddle on their lowest proposed path": 1, "with an estimated top": 2, "left out for want of a value": 1}, "layers": 17, "left_out": ["CH3CH* + O* → CH3C* + OH*"]}, "how_steps_are_given": "Each functional's list is the reaction energy and the barrier (electronic, in eV), and log10 of the rate constant per second at 200, 300 and 400 °C. All are for the bare face, and count from reactants that lie apart, so crowding changes them. A rate is the constant times each reactant's coverage, and a landing's is for one site at its dose's pressure. The bonds and the prefactor are rev-vdW-DF2's, and the prefactor goes with the electronic barrier at 300 °C. The lists of fastest steps rank only scissions, chosen transfers and desorption, and not additions or most other reverse steps, which may be faster.", "cycle": {"simulation": "rev-vdW-DF2's at 250 °C", "outcome": "growth; the deposit rises steeply with a longer dose of Ir(Me-amd)(CO)2, to several layers", "its last cycle's balance for each Ir atom, to two figures, without traces but with side reactions, which an endless supply of gas can make huge": "Ir(Me-amd)(CO)2(g) + 9.7 CH3OH(g) + 1.9 O2(g) → Ir(s) + 0.34 CH3NC(CH3)NCH2(g) + 0.66 CH3CN(g) + 2 CO2(g) + 0.86 HCHO(g) + 0.66 HCN(g) + 9.5 CO(g) + 19 H2(g) + 1.2 H2O(g)", "doubt": "For its gases to leave at 250 °C, the model's crowding has to weaken their binding: CH3NC(CH3)NCH2's by at least 1.1 eV. On a real face they may stay, or react in another way.", "route": "One closed route along that cycle's net flows, for one unit of Ir. Others run beside it, so its net reaction needn't be the balance. On balance this route takes up no O2 and CH3OH.", "net": {"reaction": "Ir(Me-amd)(CO)2(g) → Ir(s) + CH3NC(CH3)NCH2(g) + 2 CO(g) + 1/2 H2(g)", "electronic energy, and free energy at 200, 300 and 400 °C with each gas at 1 bar, in eV": {"rev-vdW-DF2": [2.55, 0.64, 0.3, -0.04], "r²SCAN+rVV10": [2.72, 0.8, 0.46, 0.12], "optB88-vdW": [2.55, 0.63, 0.29, -0.05], "RPBE": [2.53, 0.61, 0.27, -0.07]}, "agreement": "The functionals agree on the sign at 300 °C, where they differ by up to 0.19 eV, or 58% of its mean size.", "by_other_methods": {"about": "Enthalpy at 298 K, partly from measurement. The gases and the solid's free atoms are in each method, in Gaussians, with rev-vdW-DF2's vibrations. The atoms condense by their elements' measured enthalpies of sublimation (CRC Handbook, 2000), and a compound forms from its elements in rev-vdW-DF2. It has no spin–orbit coupling, whose lowering of a heavy atom would put deposition further downhill. No rate or simulation uses it. Against the tabulated enthalpies of 12 reductions of gaseous halides and oxides by H₂, the mean absolute error was 0.46 eV (20% of the mean size) in ωB97M-V, 0.55 (23%) in ωB97M(2) and 0.35 (15%) in CCSD(T). So ωB97M-V missed our pass mark (0.5 eV and 15%). On the 26 reactions by which the slabs' methods were checked, the mean absolute error was 0.72 eV (21% of the mean size) in ωB97M-V, 0.85 (25%) in ωB97M(2) and 0.32 (9.4%) in CCSD(T). On the 3 that burn ligands, the mean absolute error was 1.68 eV (2.7% of the mean size) in ωB97M-V, 1.68 (2.7%) in ωB97M(2) and 0.32 (2.1%) in CCSD(T) (on the 1 that gave a value). No scored case had Rh or Ir.", "enthalpy_at_25_°C_eV": {"CCSD(T)": 2.01, "ωB97M-V": 1.7, "ωB97M(2)": 2.52}}}, "doses": [{"dose": "Ir(Me-amd)(CO)2", "sum": "Ir(Me-amd)(CO)2(g) → Ir(s) + CH3NC(CH3)NCH2(g) + 2 CO(g) + 1/2 H2(g)", "steps": [{"step": "Ir(Me-amd)(CO)2(g) → Ir(Me-amd)(CO)2*", "rev-vdW-DF2": [-3.39, 0.0, 3.6, 3.6, 3.6], "r²SCAN+rVV10": [-3.96, 0.0, 3.6, 3.6, 3.6], "optB88-vdW": [-3.36, 0.0, 3.6, 3.6, 3.6], "RPBE": [-1.46, 0.0, 3.6, 3.6, 3.6]}, {"step": "Ir(Me-amd)(CO)2* → Ir(CH3NC(CH3)NCH2)(CO)2* + H*", "rev-vdW-DF2": [-0.35, 0.47, 6.1, 6.7, 7.1], "r²SCAN+rVV10": [-0.49, 0.4, 6.9, 7.3, 7.6], "optB88-vdW": [-0.21, 0.52, 5.6, 6.3, 6.8], "RPBE": [0.4, 1.27, -2.5, -0.4, 1.1], "bonds_at_the_saddle": "C–H 1.64 Å", "log10_prefactor": 10.8}, {"step": "Ir(CH3NC(CH3)NCH2)(CO)2* → Ir(CO)2* + CH3NC(CH3)NCH2*", "rev-vdW-DF2": [-0.12, 0.28, 9.3, 9.9, 10.2], "r²SCAN+rVV10": [-0.11, 0.29, 9.2, 9.7, 10.1], "optB88-vdW": [-0.2, 0.27, 9.4, 10.0, 10.3], "RPBE": [-0.58, 0.25, 9.6, 10.1, 10.5], "bonds_at_the_saddle": "Ir–C 2.21 Å", "log10_prefactor": 12.3}, {"step": "CH3NC(CH3)NCH2* → CH3NC(CH3)NCH2(g)", "rev-vdW-DF2": [3.32, 3.32, -14.9, -9.0, -4.8], "r²SCAN+rVV10": [3.77, 3.77, -19.8, -13.0, -8.2], "optB88-vdW": [3.23, 3.23, -13.9, -8.1, -4.1], "RPBE": [1.62, 1.62, 3.2, 6.0, 8.0], "log10_prefactor": 20.2}, {"step": "Ir(CO)2* → Ir(CO)* + CO*", "rev-vdW-DF2": [-0.04, 0.29, 9.3, 9.8, 10.2], "r²SCAN+rVV10": [-0.11, 0.22, 10.0, 10.4, 10.7], "optB88-vdW": [-0.03, 0.3, 9.2, 9.7, 10.1], "RPBE": [0.04, 0.43, 7.8, 8.6, 9.2], "bonds_at_the_saddle": "Ir–C 2.98 Å", "log10_prefactor": 12.4}, {"step": "Ir(CO)* → Ir* + CO*", "rev-vdW-DF2": [0.11, 0.48, 7.4, 8.2, 8.8], "r²SCAN+rVV10": [0.08, 0.45, 7.6, 8.4, 9.0], "optB88-vdW": [0.12, 0.52, 6.9, 7.9, 8.5], "RPBE": [0.26, 0.73, 4.7, 6.0, 7.0], "bonds_at_the_saddle": "Ir–C 2.27 Å", "log10_prefactor": 12.4}, {"step": "CO* → CO(g)", "times": "2", "rev-vdW-DF2": [2.18, 2.18, -6.5, -2.7, 0.0], "r²SCAN+rVV10": [2.43, 2.43, -9.2, -4.8, -1.8], "optB88-vdW": [2.13, 2.13, -6.0, -2.3, 0.4], "RPBE": [1.8, 1.8, -2.5, 0.7, 2.9], "log10_prefactor": 16.5}, {"step": "2 H* → H2*", "times": "1/2", "rev-vdW-DF2": [0.96, 1.01, 4.0, 6.0, 7.3], "r²SCAN+rVV10": [1.18, 1.19, 2.2, 4.4, 6.0], "optB88-vdW": [0.88, 0.95, 4.7, 6.5, 7.8], "RPBE": [0.77, 0.93, 4.9, 6.7, 7.9], "bonds_at_the_saddle": "H–H 0.76 Å", "log10_prefactor": 14.9}, {"step": "H2* → H2(g)", "times": "1/2", "rev-vdW-DF2": [0.05, 0.05, 11.1, 11.0, 11.0], "r²SCAN+rVV10": [0.06, 0.06, 11.0, 10.9, 10.9], "optB88-vdW": [0.06, 0.06, 11.0, 10.9, 10.9], "RPBE": [-0.02, 0.0, 11.8, 11.6, 11.5], "log10_prefactor": 11.4}, {"step": "Ir* → Ir(s)", "reaction_energy_eV": {"rev-vdW-DF2": -1.83, "r²SCAN+rVV10": -1.93, "optB88-vdW": -1.73, "RPBE": -1.72}}]}]}, "competing_reactions": {"fastest_steps_of_each_reactant_and_ligand": {"Ir(Me-amd)(CO)2*": [{"step": "Ir(Me-amd)(CO)2* → Ir(Me-amd)(CO)* + CO*", "rev-vdW-DF2": [-0.36, 0.07, 8.9, 9.0, 9.0], "r²SCAN+rVV10": [-0.52, 0.0, 10.0, 9.9, 9.8], "optB88-vdW": [-0.37, 0.14, 8.1, 8.3, 8.4], "RPBE": [0.11, 0.82, 0.9, 2.3, 3.4], "bonds_at_the_saddle": "Ir–C 2.39 Å", "log10_prefactor": 9.5}, {"step": "Ir(Me-amd)(CO)2* → Ir(CO)2* + Me-amd*", "note": "Its top is the highest of several saddles.", "rev-vdW-DF2": [-0.12, 0.31, 7.0, 7.6, 8.0], "r²SCAN+rVV10": [-0.17, 0.24, 7.7, 8.2, 8.5], "optB88-vdW": [-0.16, 0.33, 6.8, 7.4, 7.9], "RPBE": [-0.07, 0.81, 1.7, 3.2, 4.3], "bonds_at_the_saddle": "Ir–N 2.21 Å", "log10_prefactor": 10.3}, {"step": "Ir(Me-amd)(CO)2* → Ir(CH3NC(CH3)NCH2)(CO)2* + H*", "values": "as above"}, {"step": "Ir(Me-amd)(CO)2* → Ir(Me-amd)(CO)2(g)", "rev-vdW-DF2": [3.39, 3.39, -16.7, -10.5, -6.2], "r²SCAN+rVV10": [3.96, 3.96, -22.7, -15.5, -10.4], "optB88-vdW": [3.36, 3.36, -16.3, -10.2, -6.0], "RPBE": [1.46, 1.46, 3.9, 6.5, 8.3], "log10_prefactor": 19.3}], "O2*": [{"step": "O2* → 2 O*", "rev-vdW-DF2": [-2.37, 0.13, 11.9, 12.1, 12.3], "r²SCAN+rVV10": [-2.57, 0.22, 10.9, 11.3, 11.6], "optB88-vdW": [-2.37, 0.1, 12.2, 12.4, 12.5], "RPBE": [-2.16, 0.13, 11.8, 12.1, 12.2], "bonds_at_the_saddle": "O–O 1.68 Å", "log10_prefactor": 13.2}, {"step": "O2* → O2(g)", "rev-vdW-DF2": [1.59, 1.59, 0.3, 3.2, 5.1], "r²SCAN+rVV10": [1.55, 1.55, 0.8, 3.6, 5.5], "optB88-vdW": [1.61, 1.61, 0.2, 3.0, 5.0], "RPBE": [0.87, 0.87, 8.0, 9.5, 10.5], "log10_prefactor": 17.2}], "CH3OH*": [{"step": "CH3OH* → CH3OH(g)", "rev-vdW-DF2": [0.71, 0.71, 9.6, 10.7, 11.4], "r²SCAN+rVV10": [0.9, 0.9, 7.5, 9.0, 10.0], "optB88-vdW": [0.73, 0.73, 9.4, 10.5, 11.3], "RPBE": [0.04, 0.04, 13.0, 13.1, 13.1], "log10_prefactor": 16.9}, {"step": "Me-amd* + CH3OH* → HMe-amd* + CH3O*", "rev-vdW-DF2": [0.3, 0.34, 7.9, 8.5, 9.0], "r²SCAN+rVV10": [0.26, 0.36, 8.4, 8.9, 9.3], "optB88-vdW": [0.38, 0.38, 7.1, 7.8, 8.4], "RPBE": [0.81, 0.81, 2.5, 4.1, 5.2], "bonds_at_the_saddle": "O–H 1.30 Å, N–H 1.20 Å", "log10_prefactor": 11.6}, {"step": "CH3OH* → CH2OH* + H*", "rev-vdW-DF2": [-0.22, 0.72, 6.8, 7.9, 8.7], "r²SCAN+rVV10": [-0.32, 0.75, 6.5, 7.7, 8.5], "optB88-vdW": [-0.16, 0.81, 5.9, 7.1, 8.1], "RPBE": [-0.01, 0.75, 6.5, 7.7, 8.5], "bonds_at_the_saddle": "C–H 1.53 Å", "log10_prefactor": 14.3}], "Me-amd*": [{"step": "Me-amd* + CH3OH* → HMe-amd* + CH3O*", "values": "as above"}, {"step": "Me-amd* → CH3NC(CH3)NCH2* + H*", "rev-vdW-DF2": [-0.35, 0.68, 7.0, 8.0, 8.8], "r²SCAN+rVV10": [-0.44, 0.63, 7.5, 8.5, 9.2], "optB88-vdW": [-0.25, 0.82, 5.5, 6.8, 7.7], "RPBE": [-0.11, 0.92, 4.4, 5.9, 7.0], "bonds_at_the_saddle": "C–H 1.41 Å", "log10_prefactor": 14.0}, {"step": "Me-amd* + O* → CH3NC(CH3)NCH2* + OH*", "rev-vdW-DF2": [-0.09, 1.26, 0.3, 2.4, 3.9], "r²SCAN+rVV10": [-0.15, 1.33, -0.5, 1.8, 3.4], "optB88-vdW": [0.0, 1.31, -0.3, 2.0, 3.5], "RPBE": [0.09, 1.38, -1.0, 1.3, 3.0], "bonds_at_the_saddle": "C–H 1.53 Å, H–O 1.10 Å", "log10_prefactor": 13.5}], "CO*": [{"step": "CO* → CO(g)", "values": "as above"}, {"step": "CO* → C* + O*", "rev-vdW-DF2": [1.25, 3.12, -20.5, -14.8, -10.8], "r²SCAN+rVV10": [1.18, 3.24, -21.8, -15.9, -11.8], "optB88-vdW": [1.36, 3.23, -21.7, -15.8, -11.7], "RPBE": [1.66, 3.49, -24.5, -18.1, -13.6], "bonds_at_the_saddle": "C–O 1.82 Å", "log10_prefactor": 12.6}]}, "the_precursor_alone": {"about": "One dose and purge of the precursor on the clean face at 400 °C, in rev-vdW-DF2's simulation.", "gases_given_off_less_taken_up_per_nm2": {"CO(g)": 350, "Ir(Me-amd)(CO)2(g)": -180, "H2(g)": 150, "CH3NC(CH3)NCH2(g)": 140, "HCN(g)": 39, "CH3CN(g)": 38, "C2H2(g)": 16}, "left_on_each_nm2": {"C*": 3.0, "CH*": 1.3, "C2*": 1.0, "CHC*": 0.31}, "one_of_its_routes": "Ir(Me-amd)(CO)2(g) → Ir(s) + CH3NC(CH3)NCH2(g) + 2 CO(g) + 1/2 H2(g)", "steps": [{"step": "Ir(Me-amd)(CO)2(g) → Ir(Me-amd)(CO)2*", "values": "as above"}, {"step": "Ir(Me-amd)(CO)2* → Ir(Me-amd)(CO)* + CO*", "values": "as above"}, {"step": "Ir(Me-amd)(CO)* → Ir(Me-amd)* + CO*", "rev-vdW-DF2": [0.04, 0.57, 8.9, 9.9, 10.7], "r²SCAN+rVV10": [0.1, 0.67, 7.8, 9.1, 10.0], "optB88-vdW": [0.02, 0.54, 9.3, 10.3, 11.0], "RPBE": [-0.7, 0.0, 13.0, 13.1, 13.1], "bonds_at_the_saddle": "Ir–C 2.47 Å", "log10_prefactor": 15.0}, {"step": "Ir(Me-amd)* → Ir* + Me-amd*", "rev-vdW-DF2": [0.26, 0.58, 4.8, 5.9, 6.6], "r²SCAN+rVV10": [0.22, 0.55, 5.0, 6.0, 6.8], "optB88-vdW": [0.27, 0.55, 5.0, 6.0, 6.8], "RPBE": [0.82, 1.25, -2.4, -0.1, 1.6], "bonds_at_the_saddle": "Ir–N 2.60 Å", "log10_prefactor": 10.9}, {"step": "Me-amd* → CH3NC(CH3)NCH2* + H*", "values": "as above"}, {"step": "CH3NC(CH3)NCH2* → CH3NC(CH3)NCH2(g)", "values": "as above"}, {"step": "CO* → CO(g)", "times": "2", "values": "as above"}, {"step": "2 H* → H2*", "times": "1/2", "values": "as above"}, {"step": "H2* → H2(g)", "times": "1/2", "values": "as above"}, {"step": "Ir* → Ir(s)", "values": "as above"}]}, "by_thermodynamics": {"about": "Each reactant's most favourable overall reaction by itself or with the film, whatever its rate, among the calculated solids and this network's gases, by rev-vdW-DF2's free energy at 300 °C.", "Ir(Me-amd)(CO)2": {"reaction": "Ir(Me-amd)(CO)2(g) → Ir(s) + 11/4 C(s) + CO2(g) + N2(g) + 9/4 CH4(g)", "electronic energy, and free energy at 200, 300 and 400 °C with each gas at 1 bar, in eV": {"rev-vdW-DF2": [-2.71, -4.66, -5.02, -5.37], "r²SCAN+rVV10": [-2.84, -4.79, -5.15, -5.5], "optB88-vdW": [-2.67, -4.62, -4.98, -5.33], "RPBE": [-2.54, -4.49, -4.85, -5.2]}, "agreement": "The functionals agree on the sign at 300 °C, where they differ by up to 0.30 eV, or 6% of its mean size."}, "O2": {"reaction": "Ir(s) + O2(g) → IrO2(s)", "electronic energy, and free energy at 200, 300 and 400 °C with each gas at 1 bar, in eV": {"rev-vdW-DF2": [-2.81, -1.81, -1.61, -1.41], "r²SCAN+rVV10": [-2.98, -1.98, -1.78, -1.58], "optB88-vdW": [-3.06, -2.06, -1.87, -1.67], "RPBE": [-1.8, -0.8, -0.61, -0.41]}, "agreement": "The functionals agree on the sign at 300 °C, where they differ by up to 1.26 eV, or 86% of its mean size."}, "CH3OH": {"reaction": "CH3OH(g) → 1/4 CO2(g) + 3/4 CH4(g) + 1/2 H2O(g)", "electronic energy, and free energy at 200, 300 and 400 °C with each gas at 1 bar, in eV": {"rev-vdW-DF2": [-0.68, -0.99, -1.04, -1.09], "r²SCAN+rVV10": [-0.7, -1.01, -1.06, -1.11], "optB88-vdW": [-0.68, -0.99, -1.04, -1.1], "RPBE": [-0.78, -1.09, -1.15, -1.2]}, "agreement": "The functionals agree on the sign at 300 °C, where they differ by up to 0.11 eV, or 10% of its mean size."}}, "decomposition_in_the_gas": {"method": "Single points in Gaussian bases in our DFT code, on PBE0-D3(BJ) structures, for the single steps that a search with the learned potential OrbMol-v2 found likeliest. Saddles have transition-state theory's rates, and bonds that break without one a ceiling, from rejoining at every collision. The rates are for 10 Pa of the vapour in 100 Pa of N2, and are forward ones alone, so less is lost where the products rejoin. Surfaces, chains and routes of several steps aren't counted, and can be far faster. Against 5 measured rates of silanes' and aluminium alkyls' eliminations at high pressure, the rates were off by a mean factor of 18.1 in ωB97M-V, 19.8 in PBE0-D3(BJ) and 86.0 in r²SCAN-D4. As free-energy barriers, in ωB97M-V, 8 differences between them of over 0.2 eV (0.68 on average) were 29% off, and 100% had the right sign. So ωB97M-V missed our pass mark (tenfold, with differences under 50% off and 85% right in sign). No transition metal's rate was checked, nor the slowing at low pressure. These rates aren't in the simulation.", "Ir(Me-amd)(CO)2": {"fastest_at_400_°C": "Ir(Me-amd)(CO)2 → Ir(Me-amd)(CO) + CO", "log10 of a ceiling on the calculated channels' forward rate per second at 200, 300 and 400 °C": {"ωB97M-V": [-10.6, -5.5, -1.9], "PBE0-D3(BJ)": [-13.8, -8.2, -4.2], "r²SCAN-D4": [-14.9, -9.1, -5.0], "ωB97M(2)": [-12.5, -7.1, -3.3], "CCSD(T)": [-11.4, -6.2, -2.5]}}, "O2": {"fastest_at_400_°C": "O2 → 2 O", "log10 of a ceiling on the calculated channels' forward rate per second at 200, 300 and 400 °C": {"ωB97M-V": [-48.3, -38.7, -32.0], "PBE0-D3(BJ)": [-49.1, -39.4, -32.5], "r²SCAN-D4": [-51.4, -41.2, -34.1], "ωB97M(2)": [-47.9, -38.4, -31.7], "CCSD(T)": [-45.8, -36.6, -30.2]}}, "CH3OH": {"fastest_at_400_°C": "CH3OH → CH3 + OH", "log10 of a ceiling on the calculated channels' forward rate per second at 200, 300 and 400 °C": {"ωB97M-V": [-27.2, -20.1, -15.0], "PBE0-D3(BJ)": [-26.3, -19.3, -14.4], "r²SCAN-D4": [-24.5, -17.9, -13.2], "ωB97M(2)": [-27.5, -20.3, -15.2], "CCSD(T)": [-26.8, -19.7, -14.8]}}}}, "simulated_growth": {"about": "Simulated every 25 °C. Growth is the metal's atoms a nm² in the last cycle, and counts from 0.15. It's unlimited, as in chemical vapour deposition, if it's over 30 or if a dose of the precursor by itself still deposits over a quarter as much after 200 to 1,900 s of it, on the shared steps, which lack any traps or routes that this cycle's add. That deposit may then still be changing, by tenfold or more. What one reactant deposits otherwise is named at about that share, and etching is a net loss of the metal. Such rates assume an endless supply of gas. Self-limited growth needn't be saturated, since the cycle may clear the residues that stop a reactant by itself. A window is where growth is self-limited, the metal's share of the deposit is within 9 at.% of the film's, the precursor doesn't go on depositing with its residues, and no foreign solid is named. One is named only if it's favoured at the end of every dose (in unlimited growth, of the precursor's), among the elements and the incomplete set of compounds, nearly all binary, that were calculated. The face also has to hold over one atom a nm² of each of its foreign elements, even if only in whole ligands, so a solid may be favoured within a window too. Of several, the one that gains most for each of its atoms is named, though another may be more stable. Wherever growth passed those tests as self-limited, up to five cycles were also run with the precursor's dose 100 times as long, and likewise with that of any co-reactant with Al or Zn. The precursor's part of a deposit is its metal, and that co-reactant's is all the rest. Unless that part was then under 4.5 atoms a nm², or under 7.5 times the usual growth, whole runs followed with the dose 10 and 100 times as long, and one that swings gives its mean. A rise from one length to the next is steep if each usual dose's length adds over 0.15 atoms a nm², and over a quarter of the usual growth. Growth doesn't count as self-limited where that part passes 45 atoms a nm² (80 for the precursor on a metal, with a co-reactant of Si or B, or with one of Al or Zn where the precursor alone deposits under 0.15) with or after a steep rise, even if it then levels off. Where the hundredfold dose gave under 45, but over 13.5 and over 22.5 times the usual growth, a dose 1,000 times as long was run too, which counts only if its own rise is steep. All those runs start from the clean face, which a longer dose can poison sooner, so a rise can be missed. The amounts are given up to 400 °C, and not for the further runs. All four functionals put every checked deposition from a halide, a carbonyl or RuO4 too far uphill, by about half of its enthalpy's mean size, so a lack of growth, or etching, may be false even where they agree.", "doubt": "The precursor's carbon has no sink in the model's main runs, so any that stays shuts the face, and limits the growth by assumption. A lack of deposition by the precursor alone, or a window's upper end, is therefore no sign that it's stable. In the other limit, if its carbon can also become graphite with no barrier, which may be too easy, the precursor alone first goes on depositing at 175 °C in rev-vdW-DF2. Only bare C atoms and chains become graphite, so any other fragments can jam the face, and delay that by over 100 K. IrO2 or IrO3 leaves as fast as its vapour pressure in the model allows at 325 to 650 °C in rev-vdW-DF2; 500 to 650 °C in r²SCAN+rVV10; 325 to 650 °C in optB88-vdW. That rate is an upper bound, and the pressure can be several powers of ten off, so any etching, onset or end of growth there is unsure. Growth counts as self-limited at 275 to 300 °C in rev-vdW-DF2, but may not be saturated, since at up to 100 K less the deposit rises steeply with a longer dose. Up to 400 °C the film is etched as IrO3 in only some functionals (50 to 400 °C in RPBE), so that may be their error. At 50 °C that gas's vapour pressure is about 1e-21 Pa in rev-vdW-DF2, 1e-30 Pa in r²SCAN+rVV10, 1e-22 Pa in optB88-vdW and 1e2 Pa in RPBE. Whether rev-vdW-DF2 has a window rests on which adsorbates are assumed to crowd each other.", "rev-vdW-DF2": {"outcomes": {"50 to 175 °C": "no growth of Ir, with solid C favoured", "200 to 225 °C": "self-limited growth", "250 °C": "growth; the deposit rises steeply with a longer dose of Ir(Me-amd)(CO)2, to several layers", "275 to 300 °C": "self-limited growth", "325 to 550 °C": "unlimited growth, with solid C favoured", "575 to 650 °C": "etching"}, "°C": [100, 150, 200, 250, 300, 350, 400], "Ir in a cycle": [0.1, 0.037, 2.5, 5.5, 13, 32, 160], "Ir from the precursor alone, with no sink for its carbon": [0.025, 0.022, 0.056, 0.21, 2.4, 26, 170], "Ir from the precursor alone, if its residues can form solids, and its carbon graphite, with no barrier": [0.025, 0.026, 0.55, 5.0, 35, 300, 1600], "atoms a nm² in a cycle with longer doses of Ir(Me-amd)(CO)2": {"200 °C": {"times as long": [1, 10, 100], "Ir": [2.5, 7.3, 32]}, "225 °C": {"times as long": [1, 10, 100], "Ir": [4.1, 11, 48]}, "250 °C": {"times as long": [1, 10, 100], "Ir": [5.5, 20, 49]}, "275 °C": {"times as long": [1, 10, 100], "Ir": [9.3, 28, 81]}, "300 °C": {"times as long": [1, 10, 100], "Ir": [13, 33, 210]}}, "still_changing_in_the_last_cycle": "125 to 150 °C", "earlier_cycles_that_did_grow_where_the_last_doesn't,_if_ten_or_more": {"125 °C": 32, "150 °C": 27, "175 °C": 16}, "C left in broken ligands by its first dose": [7.5, 12, 14, 8.9, 11, 11, 7.0], "at_175_°C_where_the_cycles_give_no_growth": {"left_on_each_nm2": {"O*": 11, "CN*": 7.7}, "most_limiting_step": "Ir(Me-amd)(CO)2* → Ir(CH3NC(CH3)NCH2)(CO)2* + H*, in the dose and purge of Ir(Me-amd)(CO)2. Its barrier on the bare face is 0.47 eV. Made ten times faster both ways, it raises the growth a few cycles later from 0.042 to 0.4, the most of 12 tried that pile up no residue. Over the last 20 of 200 more cycles the mean growth is 0.36 with that haste, and 0.03 without."}}, "r²SCAN+rVV10": {"outcomes": {"50 to 175 °C": "no growth of Ir, with solid C favoured", "200 to 225 °C": "self-limited growth, with solid C favoured", "250 to 325 °C": "self-limited growth", "350 to 650 °C": "unlimited growth, with solid C favoured"}, "°C": [100, 150, 200, 250, 300, 350, 400], "Ir in a cycle": [0.04, 0.067, 2.0, 4.1, 6.2, 7.7, 28], "Ir from the precursor alone, with no sink for its carbon": [0.0091, 0.0076, 0.072, 0.11, 0.45, 3.7, 28], "Ir from the precursor alone, if its residues can form solids, and its carbon graphite, with no barrier": [0.0091, 0.008, 0.12, 1.4, 6.5, 52, 450], "atoms a nm² in a cycle with longer doses of Ir(Me-amd)(CO)2": {"200 °C": {"times as long": [1, 10, 100], "Ir": [2.0, 5.3, 17]}, "300 °C": {"times as long": [1, 10, 100], "Ir": [6.2, 15, 50]}, "325 °C": {"times as long": [1, 10, 100], "Ir": [8.2, 18, 110]}}, "earlier_cycles_that_did_grow_where_the_last_doesn't,_if_ten_or_more": {"150 °C": 23, "175 °C": 62}, "C left in broken ligands by its first dose": [8.1, 9.5, 15, 13, 7.8, 12, 8.5], "at_175_°C_where_the_cycles_give_no_growth": {"left_on_each_nm2": {"O*": 11, "CN*": 7.2, "N*": 0.5}, "most_limiting_step": "Ir(Me-amd)(CO)2* → Ir(CH3NC(CH3)NCH2)(CO)2* + H*, in the dose and purge of Ir(Me-amd)(CO)2. Its barrier on the bare face is 0.40 eV. Made ten times faster both ways, it raises the growth a few cycles later from 0.088 to 2.2, the most of 20 tried that pile up no residue. Over the last 20 of 200 more cycles the mean growth is 2 with that haste, and 0.084 without."}}, "optB88-vdW": {"outcomes": {"50 °C": "no growth of Ir, with solid IrO2 favoured", "75 °C": "self-limited growth, with solid IrO2 favoured", "100 to 150 °C": "no growth of Ir, with solid C favoured", "175 °C": "unlimited growth, with solid C favoured", "200 to 225 °C": "growth, with solid C favoured; the deposit rises steeply with a longer dose of Ir(Me-amd)(CO)2, to several layers", "250 to 275 °C": "growth; the deposit rises steeply with a longer dose of Ir(Me-amd)(CO)2, to several layers", "300 to 625 °C": "unlimited growth, with solid C favoured", "650 °C": "etching"}, "°C": [100, 150, 200, 250, 300, 350, 400], "Ir in a cycle": [0.057, 0.076, 3.6, 8.7, 50, 140, 400], "Ir from the precursor alone, with no sink for its carbon": [0.03, 0.064, 0.26, 1.4, 19, 120, 400], "Ir from the precursor alone, if its residues can form solids, and its carbon graphite, with no barrier": [0.03, 0.079, 0.9, 8.7, 76, 370, 1100], "atoms a nm² in a cycle with longer doses of Ir(Me-amd)(CO)2": {"200 °C": {"times as long": [1, 10, 100], "Ir": [3.6, 12, 49]}, "225 °C": {"times as long": [1, 10, 100], "Ir": [3.9, 19, 140]}, "250 °C": {"times as long": [1, 10, 100], "Ir": [8.7, 48, 220]}, "275 °C": {"times as long": [1, 10, 100], "Ir": [23, 92, 570]}}, "still_changing_in_the_last_cycle": "75 to 175 °C", "earlier_cycles_that_did_grow_where_the_last_doesn't,_if_ten_or_more": {"100 °C": 35, "125 °C": 37, "150 °C": 29}, "C left in broken ligands by its first dose": [7.2, 12, 13, 9.6, 10, 10, 5.7], "at_50_°C_where_the_cycles_give_no_growth": {"left_on_each_nm2": {"O*": 10, "CH3C(N)NC*": 4.2, "CN*": 0.55, "CNH*": 0.23}, "most_limiting_step": "CH3NC(CH3)NCH2* → CH3NC(CH3)NCH2(g), in the dose and purge of Ir(Me-amd)(CO)2. Its barrier on the bare face is 3.23 eV. Made ten times faster both ways, it raises the growth a few cycles later from 0.12 to 0.4, the most of 11 tried that pile up no residue. Over the last 20 of 200 more cycles the mean growth is 0.38 with that haste, and 0.11 without."}}, "RPBE": {"outcomes": {"50 to 125 °C": "etching", "150 to 250 °C": "etching, with solid C favoured", "275 to 650 °C": "etching"}, "°C": [100, 150, 200, 250, 300, 350, 400], "Ir in a cycle": [-39, -280, -1300, -4600, -12000, -26000, -49000], "Ir from the precursor alone, with no sink for its carbon": [0, 0.019, 0.15, 0.12, 0.051, 0.049, 0.048], "Ir from the precursor alone, if its residues can form solids, and its carbon graphite, with no barrier": [0, 0.019, 0.22, 0.42, 1.0, 0.14, 0.14], "C left in broken ligands by its first dose": [0.17, 0.79, 1.4, 1.4, 1.7, 1.2, 0.97]}, "rev-vdW-DF2, if every adsorbate crowds every other": {"50 to 100 °C": "no growth of Ir, with solid IrO2 favoured", "125 to 200 °C": "no growth of Ir, with solid C favoured", "225 °C": "no growth of Ir, with solid IrO2 favoured", "250 to 300 °C": "no growth of Ir, with solid C favoured", "325 to 600 °C": "unlimited growth, with solid C favoured", "625 to 650 °C": "etching"}}, "one_simulated_cycle": {"about": "Cycle 5 of rev-vdW-DF2's simulation at 250 °C, on each nm². Only the largest amounts are given.", "doses": [{"dose": "Ir(Me-amd)(CO)2", "gases_given_off_less_taken_up": {"CO(g)": 16, "H2(g)": 9.8, "Ir(Me-amd)(CO)2(g)": -5.5, "CH3CN(g)": 2.6, "CH3NC(CH3)NCH2(g)": 1.9, "HCN(g)": 0.57}, "left_after_its_purge": {"CN*": 1.2, "CH*": 1.1, "CHNC(CH3)NC*": 0.97, "CHCNCH*": 0.8, "C*": 0.5, "CNH*": 0.23}}, {"dose": "O2", "gases_given_off_less_taken_up": {"O2(g)": -11, "CO2(g)": 4.3, "H2O(g)": 1.9, "CH3CN(g)": 0.96, "HCN(g)": 0.021, "H2(g)": 0.015}, "left_after_its_purge": {"O*": 11, "CN*": 3.1, "N*": 0.082}}, {"dose": "CH3OH", "gases_given_off_less_taken_up": {"H2(g)": 96, "CH3OH(g)": -54, "CO(g)": 36, "CO2(g)": 6.9, "HCHO(g)": 4.8, "H2O(g)": 4.5, "HCN(g)": 3.0}, "left_after_its_purge": {"CO*": 4.8, "CH*": 0.37, "C*": 0.27, "N*": 0.069}}]}, "simulated_window_up_to_400_°C": {"rev-vdW-DF2": "200 to 225 and 275 to 300 °C", "r²SCAN+rVV10": "250 to 325 °C", "optB88-vdW": "none", "RPBE": "none", "agreement": "The functionals disagree on whether there is one.", "rev-vdW-DF2, if every adsorbate crowds every other": "none", "rev-vdW-DF2, if the steps whose tops weren't found have no barrier": "200 to 225 and 275 to 300 °C", "what the precursor's own deposition leaves of each window if its carbon can also become graphite with no barrier": {"rev-vdW-DF2": "200 °C", "r²SCAN+rVV10": "none"}, "caveat": "Within rev-vdW-DF2's window, a long dose of the precursor by itself favours solid C. It might go on decomposing on that solid, which the model can't show, so a real window may end far lower.", "solids_within_a_cycle": "At 250 °C rev-vdW-DF2 favours solid C after Ir(Me-amd)(CO)2, by 0.93 eV an atom; and IrO2 after O2, by 0.46 eV an atom; and C after CH3OH, by 0.63 eV an atom. The model keeps such atoms on top, for another dose to remove, so a real film may be less pure, or that solid.", "self-limited growth, without the window's other conditions": {"rev-vdW-DF2": "200 to 225 and 275 to 300 °C", "r²SCAN+rVV10": "200 to 325 °C", "optB88-vdW": "75 °C", "RPBE": "none"}}}